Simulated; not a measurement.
{"formula": "MgS", "space_group": "R3m", "property": "Seebeck coefficient against doping and temperature", "of": {"carriers": "holes"}, "method": {"name": "Boltzmann equation at a constant relaxation time, on HSE06's bands with spin–orbit coupling, as our own script fitted them to its levels and r²SCAN's", "program": "The DFT code and BoltzTraP2 26.3.1", "known_error": "In our only tests with gaps over 1 eV in r²SCAN, on three oxides and TiCoSb, whose gaps reach 2.2 eV, it fell short of all 14 measured coefficients, typically by a third. Our checks add no k-points between the lines that a note describes, so a value can occasionally be off by several times what they show, above all where many bands cross near an edge, as in a supercell."}, "notes": ["Each mass is that of one parabolic band with as many holes and the same conductivity or Seebeck coefficient.", "The values without an axis are for grains of all orientations side by side.", "While one sign of carrier conducts, the coefficient depends on how the relaxation time changes with energy, and not on its length. The second set of values has scattering in proportion to the density of states, which in doped crystals missed measurements by more, nearly always falling short, and sometimes had the wrong sign.", "Doping only moves the Fermi level in the static crystal's bands, which is crude at 10²¹ per cm³. Phonon drag and polarons are left out, and whether the crystal can be so doped or so heated isn't calculated.", "The remaining notes are on the crystal's structure and ground state.", "The gap in r²SCAN is typically 20 to 30% too narrow, by our tests."], "values": {"net_doping_per_cm3": [1e+18, 1e+19, 1e+20, 1e+21], "seebeck_coefficient_microvolt_per_K": {"300 K": [563, 367, 189, 91], "600 K": [709, 511, 320, 169], "900 K": [796, 598, 403, 226]}, "seebeck_coefficient_with_scattering_by_density_of_states_microvolt_per_K": {"300 K": [484, 288, 108, 24], "600 K": [601, 403, 212, 75], "900 K": [681, 483, 289, 126]}, "seebeck_coefficient_by_axis_microvolt_per_K": {"a": {"300 K": [613, 417, 238, 117], "600 K": [759, 561, 367, 194], "900 K": [829, 631, 434, 246]}, "c": {"300 K": [540, 343, 161, 54], "600 K": [661, 464, 272, 127], "900 K": [748, 550, 356, 188]}}, "conductivity_over_relaxation_time_1e18_per_ohm_m_s": {"300 K": [0.019, 0.18, 1.6, 11], "600 K": [0.013, 0.13, 1.2, 10], "900 K": [0.011, 0.11, 1.1, 9.8]}, "conductivity_over_relaxation_time_by_axis_1e18_per_ohm_m_s": {"a": {"300 K": [0.0088, 0.088, 0.88, 9.3], "600 K": [0.0093, 0.093, 0.93, 9.7], "900 K": [0.0095, 0.095, 0.96, 9.7]}, "c": {"300 K": [0.038, 0.38, 3.1, 13], "600 K": [0.02, 0.19, 1.8, 12], "900 K": [0.013, 0.13, 1.3, 10]}}, "fermi_level_below_the_valence_band_top_eV": {"300 K": [-0.11, -0.05, 0.02, 0.14], "600 K": [-0.29, -0.17, -0.04, 0.11], "900 K": [-0.5, -0.32, -0.14, 0.06]}, "conductivity_mass_in_electron_masses": {"300 K": [1.5, 1.5, 1.7, 2.7], "600 K": [2.2, 2.2, 2.3, 2.7], "900 K": [2.6, 2.6, 2.7, 2.9]}, "seebeck_mass_in_electron_masses": {"300 K": [1.7, 1.7, 1.9, 3.2], "600 K": [2.7, 2.7, 2.8, 3.6], "900 K": [3.5, 3.5, 3.5, 4.0]}, "highest_power_factor_over_relaxation_time_1e10_W_per_m_K2_s": {"300 K": 8.8, "600 K": 29, "900 K": 50}, "doping_at_that_power_factor_per_cm3": {"300 K": 1e+21, "600 K": 1e+21, "900 K": 1e+21}, "seebeck_coefficient_at_that_power_factor_microvolt_per_K": {"300 K": 91, "600 K": 169, "900 K": 226}, "with_a_coefficient_of_at_least_100_microvolt_per_K": {"highest_power_factor_over_relaxation_time_1e10_W_per_m_K2_s": {"300 K": 7.8}, "doping_at_that_power_factor_per_cm3": {"300 K": 7e+20}, "seebeck_coefficient_at_that_power_factor_microvolt_per_K": {"300 K": 100}}, "gap_of_these_bands_eV": 4.52}, "structure": {"cell": {"a": 4.022, "c": 48.572}, "sites": [["Mg", "3a", 0, 0, 0], ["Mg", "3a", 0, 0, 0.1332], ["Mg", "3a", 0, 0, 0.2663], ["Mg", "3a", 0, 0, 0.3999], ["Mg", "3a", 0, 0, 0.5331], ["S", "3a", 0, 0, 0.0505], ["S", "3a", 0, 0, 0.1837], ["S", "3a", 0, 0, 0.317], ["S", "3a", 0, 0, 0.4505], ["S", "3a", 0, 0, 0.5836]], "relaxed_in": "r²SCAN", "starting_structure": "a calculated one from the Alexandria database"}, "ground_state": {"method": "r²SCAN", "program": "dft", "energy_above_hull_meV_per_atom": 24, "magnetic_order": "none"}, "notes_on_the_results": {"notes": ["The bands are r²SCAN's, corrected by a fit to HSE06's own levels at 41 k-points. Near the edges the fit misses a point that is left out of it by about 1 meV, on average.", "The bands have a gap of 4.52 eV, against a gap of 4.13 eV in r²SCAN with spin–orbit coupling.", "The sums count the calculated bands' states within 1.2 eV of the band edges, with BoltzTraP2's limit on the Fermi function's argument (fd._FD_XMAX) set to 60. For the second set, our script finds the mean squared velocity at each energy in bins of 0.005 meV, on up to eight randomly shifted k-meshes.", "BoltzTraP2 interpolated the bands from 652 k-points that symmetry leaves distinct, and misses further points near the edges by about 1 meV. The crystal's lattice planes lie up to 16.2 Å apart, so each k-point near a band edge was put on a line of 16 across the zone, at right angles to those planes. As a check, the sums were repeated with lines of half as many, and with a Fourier series that is smoother from one line to the next, each time with other random shifts. That changes the given tables of Seebeck coefficients and conductivities by 5% or less, with a coefficient's size taken as at least 86 μV/K and at most 500.", "The highest power factor is sought among the dopings of 10¹⁷ to 10²¹ per cm³ that give the coefficient the carriers' own sign, and leave the Fermi level within 0.5 eV of the gap. At 300, 600 and 900 K it is still rising at one of those limits. At 300 K its coefficient is under 100 μV/K in size, so the carriers' own conduction of heat would leave a poor thermoelectric.", "The remaining notes are on the crystal's structure and ground state.", "The crystal lies 24 meV per atom above another structure of this formula, a measured one (COD 9008672) in space group Fm-3m."]}, "run_times": {"this_property": ["r²SCAN+SOC single point with band energies, 3 runs (10 atoms, 49 k-points): from 10 s (bands at 21 k-points) to 21 s (bands at 54 k-points) on 16 vCPUs (AMD EPYC), summing to 42 s.", "r²SCAN+SOC single point with band energies (10 atoms, 49 k-points, bands at 5 k-points): 20 s on 4 vCPUs (AMD EPYC).", "Gaussian-process model of a hybrid's correction to the bands, 3 runs: 1 to 2 s each on 4 vCPUs (AMD EPYC), summing to 4 s.", "HSE06+SOC single point with band energies, 2 runs (10 atoms, 25 k-points, light settings): 3.0 min (bands at 16 k-points) and 3.4 min (bands at 20 k-points) on 16 vCPUs (AMD EPYC).", "r²SCAN+SOC single point with band energies, 4 runs (10 atoms, 49 k-points): from 60 s (bands at 147 k-points) to 95 s (bands at 146 k-points) on 16 vCPUs (Intel Xeon), summing to 5.3 min.", "BoltzTraP2, band interpolation and Boltzmann transport, 3 runs (10 atoms, 28 bands): from 43 s (332 irreducible k-points) to 91 s (652 irreducible k-points) on 4 vCPUs, summing to 3.6 min.", "Together these used 3.6 vCPU-hours."]}}